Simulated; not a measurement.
{"formula": "Zr2Cu", "space_group": "I4/mmm", "property": "dilute substitutional solute", "of": {"solute": "Sn"}, "method": {"name": "r²SCAN supercell, relaxed in a fixed cell and corrected for its strain", "program": "dft", "known_error": "In pure non-magnetic metals, plain r²SCAN missed 22 measured heats of solution by 0.13 eV on average and up to 0.5, 32 changes of volume by 0.6 Å³ and up to 3.8, with transition metals' the worst, and 18 bindings with a vacancy by 0.07 eV and up to 0.2, and all three heats at saturation were 0.3 to 0.7 eV too high; no compound was checked."}, "notes": ["One atom of Sn took the place of one of Cu or Zr in a supercell of 54 atoms that repeats every 9.7 Å, and the atoms were relaxed in the fixed cell. Each of two unlike sites was calculated."], "caution": "Some of these results are doubtful; see the notes after them.", "values": {"replaces": "Cu", "heat_of_solution_from_its_element_eV": -0.63, "chemical_potential_of_the_replaced_atom_for_that_heat_from_its_element_eV": -0.38, "replaces_at_saturation": "Zr", "heat_of_solution_at_saturation_eV": 1.02, "change_of_volume_Å3_per_solute_atom": 13.0}, "structure": {"cell": {"a": 3.218, "c": 11.191}, "sites": [["Zr", "4e", 0, 0, 0.3463], ["Cu", "2a", 0, 0, 0]], "relaxed_in": "r²SCAN", "starting_structure": "a measured one from the Crystallography Open Database"}, "ground_state": {"method": "r²SCAN", "program": "dft", "energy_above_hull_meV_per_atom": 0, "magnetic_order": "none"}, "notes_on_the_results": {"notes": ["Its heat of solution on Cu is −0.63 eV, counted from grey Sn (space group Fd-3m), so dissolving it gives off heat. That is for the growth of the host that favours the solute most, with a chemical potential, counted from the element at 0 K, of −0.38 eV for Cu, in equilibrium with elemental Zr. The heat would be −0.58 eV on Zr, in the growth that favours each. So those differences needn't be site preferences. The Sn prefers the site of Cu to that of Zr by 0.11 eV where the host is grown poorest in Cu, and the site of Zr to that of Cu by 0.06 eV where it is poorest in Zr. At saturation the heat on Zr is 1.02 eV, with chemical potentials, counted from the elements at 0 K, of −1.60 eV for Sn and −0.06 eV for Zr, in equilibrium with solid Zr₇Cu₁₀ from the Materials Project and solid Zr₅CuSn₃ from the Materials Project. The higher the heat at saturation, the less dissolves. r²SCAN puts grey tin about 0.1 eV too low beside the metal, which raises a heat that is counted from it.", "With the Sn on Cu, relaxing moves the nearest atoms: 8 Zr by 0.10 Å outwards; 4 Cu by 0.08 Å outwards. The Sn stays on the site, and as nearest neighbours has 8 Zr at 2.95 Å and 4 Cu at 3.30 Å. By the cell's stress and the host's bulk modulus, each atom of Sn would swell the crystal by 13.0 Å³, or 67% of a mean atom's volume. For the fixed cell's strain, 0.04 eV has been taken off its energy there. For a large misfit, larger cells changed the heats by up to 0.2 eV in our three tests, and may change them by more. This state has no moments, and no run started with one on the solute.", "On Zr the Sn would change the volume by −2.7 Å³, and has 4 Cu at 2.85 Å and 8 Zr at 3.09 to 3.18 Å.", "No site between the atoms was calculated. Each cell was relaxed again after the Sn had been pushed 0.3 Å off its place, so that no symmetry could hold it. That gained no more than 0.02 eV. A lower form may still have been missed. Zero-point motion and the entropy of vibrations are left out.", "The remaining notes are on the crystal's structure and ground state.", "Learned potentials relaxed some other structures of this formula and put them higher, and DFT didn't calculate them, so one may still be lower."]}, "run_times": {"this_property": ["Choice of a supercell: 4 s on 16 vCPUs (AMD EPYC).", "r²SCAN single point, 3 runs (3 atoms, 2,700 k-points): 9 to 13 s each on 4 vCPUs (AMD EPYC), summing to 32 s.", "r²SCAN single point, 4 runs (54 atoms): from 32 s (3×3×3 k-mesh, spin-polarised) to 92 s (150 k-points) on 16 vCPUs (AMD EPYC), summing to 4.1 min.", "r²SCAN relaxation in a fixed cell, 6 runs (54 atoms, 3×3×3 k-mesh): from 22 s to 2.1 min (both of those: 5 steps) on 16 vCPUs (AMD EPYC), summing to 6.0 min.", "Together these used 2.8 vCPU-hours.", "Its runs, timed or not, include those on the perfect crystal, but not any shared ones behind its elements' energies and its competing phases."]}}